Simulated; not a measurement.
{"material": "amorphous As₁₅Sn₉Se₆₉Te₇", "family": "selector and phase-change alloys", "design": {"base": "Se", "second": "Sn", "second_percent": 9, "third": "Te", "third_percent": 7, "fourth": "As", "fourth_percent": 15}, "nominal_atomic_percent": {"As": 15.0, "Se": 69.0, "Sn": 9.0, "Te": 7.0}, "method": "A learned potential (a NEP) cooled 6 melts of about 100 atoms (starting temperature 1200 K) at 0.7 K/ps, under 0.3 GPa, and another, PET-MAD, annealed them. r²SCAN+rVV10 then relaxed each glass's atoms and volume at 0 K. The melts were cooled under a load, which was chosen to bring six trial glasses near their measured densities. So fast a quench leaves more disorder than a real glass has, and the composition may really crystallise or unmix. VASP then calculated the cells in r²SCAN+rVV10 at one k-point, without spin. A cell counts as relaxed if no force is over 0.15 eV/Å. A learned potential proposes how the ions follow a strain or a field, and directions in which it slides are pinned. That can leave one cell's modulus a fifth too high. The moduli are Voigt's averages, an upper bound. Neighbours are counted within 0.4 Å of the sum of their covalent radii but not across four-membered rings, and their means are over the atoms. The mean bond length averages each kind of bond's median. The formation energy is from the elements' crystals and molecules, whose runs had their own cutoff and k-meshes, with no correction. The electrons' responses are plain r²SCAN's. The spectrum is of independent electrons on a finer mesh, with the empty bands raised by HSE06's shift. Tauc's line is fitted where α is 100,000 to 400,000 per cm. The index is at 1550 nm, from that spectrum alone. The index leaves out the defects' absorption, below the Tauc gap or under 0.25 eV in r²SCAN. A nearly gapless cell's index can be a fifth from the others'.", "check_against_measurements": {"summary": "Against measurements on chalcogenide films and glasses, this method's mean error, and its root-mean-square error in a change, were: density 3% low and 4% (32 cases, and 1 with no value); Young's modulus 14% low and 20% (32 cases); index 7% high and 11% (18 cases); dielectric constant κ 4% high and 24% (8 cases, and 2 with no value); Tauc gap 22% low and 29% (27 cases). Over amorphous materials of all sorts, they were 1% high and 2% for 50 bond lengths, and 1% high and 13% for 53 coordination numbers. Between like materials the Tauc gap did no better than predicting no change. There were too few cases to judge dielectric constant κ. No formation energy or thermal conductivity was compared.", "properties": {"density": {"bar": "met", "least_change_taken_as_resolved": "10%"}, "Young's modulus": {"bar": "missed, with an error in a change of 20%, against a bar of 13% and 44% for predicting no change", "least_change_taken_as_resolved": "22%"}, "refractive index": {"bar": "missed, with an error in a change of 11%, against a bar of 3.5% and 22% for predicting no change", "least_change_taken_as_resolved": "13%"}, "mean bond length": {"bar": "missed, with an error in a change of 2.7% among films, against a bar of 2% and 22% for predicting no change", "least_change_taken_as_resolved": "4%"}, "mean coordination number": {"bar": "missed, with an error in a change of 13% (15% among films), against a bar of 10% and 69% for predicting no change", "least_change_taken_as_resolved": "17%"}}, "failed": {"Tauc gap, between like materials": "an error in a change of 29%, against a bar of 9% and 24% for predicting no change"}}, "remarks": ["Tauc's line is fitted to the cells' mean r²SCAN spectrum of independent electrons, raised by that much, where α is 100,000 to 400,000 cm⁻¹."], "density_g_per_cm3": {"mean": 4.68, "standard_error": 0.02, "cells": 6}, "youngs_modulus_gpa": {"mean": 16.338, "standard_error": 0.762, "cells": 6}, "refractive_index": {"mean": 2.97, "standard_error": 0.036, "cells": 4}, "tauc_gap_ev": {"mean": 1.247, "standard_error": 0.066, "cells": 4}, "mean_coordination": {"mean": 2.387, "standard_error": 0.015, "cells": 6}, "mean_bond_length_angstrom": {"mean": 2.486, "standard_error": 0.005, "cells": 6}, "formation_energy_ev_per_atom": {"mean": -0.058, "standard_error": 0.002, "cells": 6}, "reuss_lower_bound_on_youngs_modulus_gpa": 14.884, "neighbours": {"As": {"Se": {"number": 2.967, "median_distance_angstrom": 2.43}, "Te": {"number": 0.033, "median_distance_angstrom": 2.733}}, "Se": {"As": {"number": 0.645, "median_distance_angstrom": 2.43}, "Se": {"number": 0.638, "median_distance_angstrom": 2.357}, "Sn": {"number": 0.548, "median_distance_angstrom": 2.588}, "Te": {"number": 0.198, "median_distance_angstrom": 2.569}}, "Sn": {"Se": {"number": 4.204, "median_distance_angstrom": 2.588}}, "Te": {"As": {"number": 0.071, "median_distance_angstrom": 2.733}, "Se": {"number": 1.952, "median_distance_angstrom": 2.569}, "Te": {"number": 0.238, "median_distance_angstrom": 2.836}}}, "spectrum": {"note": "Near and below the gap it includes the defect states that so fast a quench leaves.", "photon_energy_ev": [0.2, 0.7, 1.2, 1.7, 2.2, 2.7, 3.2, 3.7, 4.2], "epsilon_2": [0.0, 5.914, 1.332, 1.922, 4.958, 7.37, 8.908, 9.609, 9.027]}, "notes_on_the_results": {"remarks": ["Cell 1 gave no response to a field. Its gap in r²SCAN is under 0.25 eV, which is too narrow for a finite field.", "Cell 2 gave no response to a field. Its gap in r²SCAN is under 0.25 eV, which is too narrow for a finite field.", "Cell 3 gave no response to a field. Its gap in r²SCAN is under 0.25 eV, which is too narrow for a finite field.", "Cell 4 gave no response to a field. Its gap in r²SCAN is under 0.25 eV, which is too narrow for a finite field.", "HSE06's highest filled and lowest empty levels at Γ, which may be a defect's, lie 0.33, 0.40, 0.47, 0.20 eV apart in the cells. It puts the six levels on each side of the gap 0.43 eV further apart, on average, than r²SCAN does.", "The cells' own indices are 3.067, 2.909, 2.979, 2.924, and those cells' mean density is 4.656 g/cm³."]}, "run_times": ["melt and quench on a learned NEP in LAMMPS, and an anneal on PET-MAD-S 1.6, 6 runs (97 to 103 atoms): 721 to 1,012 s each on 4 vCPUs (Intel Xeon).", "r²SCAN+rVV10 relaxation in VASP, 6 runs (97 to 103 atoms): 439 to 2,125 s each on 16 vCPUs (AMD EPYC, Intel Xeon).", "a step, with no result, 4 runs: 68 to 127 s each on 16 vCPUs (AMD EPYC, Intel Xeon).", "r²SCAN+rVV10 elastic constants in VASP, 6 runs (97 to 103 atoms): 831 to 3,251 s each on 16 vCPUs (AMD EPYC, Intel Xeon).", "HSE06 levels in VASP, 4 runs (97 to 103 atoms): 209 to 291 s each on 16 vCPUs (AMD EPYC, Intel Xeon).", "r²SCAN optical spectrum in VASP, 4 runs (97 to 103 atoms): 381 to 882 s each on 16 vCPUs (AMD EPYC)."]}